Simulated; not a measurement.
{"formula": "Yb2Si5N8", "space_group": "Cc", "property": "spin–orbit splittings at the band edges", "method": {"name": "r²SCAN with spin–orbit coupling", "program": "dft", "known_error": "In our tests on 11 semiconductors with no atom heavier than tellurium, r²SCAN's split-off energies were typically 5% under the measured ones (in Carrier and Wei, arXiv:cond-mat/0403409), while its gaps are usually too narrow, and its spin splittings have had only one test against measurement (Sakano et al., arXiv:1205.3005)."}, "notes": ["The bands, and so the gap, were made self-consistent with spin–orbit coupling, with no atom moved.", "Coordinates of k are in the reciprocal axes of the conventional cell.", "The remaining notes are on the crystal's structure and ground state.", "r²SCAN binds trivalent Yb too weakly, by about 0.6 eV for each Yb atom beyond its usual error, and divalent YbCl₂ by 0.4, in our tests against measurement.", "r²SCAN puts ytterbium's filled 4f states too high, so the real gap may be much wider than r²SCAN's.", "The ground state's two gaps alone don't show whether spin–orbit coupling has inverted the bands.", "With spin–orbit coupling a gap in r²SCAN is usually too narrow, unless the bands are inverted, so it needn't be nearer the real one than the gap without."], "caution": "Some of these results are doubtful; see the notes after them.", "structure": {"cell": {"a": 14.369, "b": 5.596, "c": 9.671, "beta": 112.22}, "sites": [["Yb", "4a", 0, 0.2354, 0], ["Yb", "4a", 0.109, 0.2462, 0.6986], ["Si", "4a", 0.0564, 0.1973, 0.3513], ["Si", "4a", 0.2535, 0.0035, 0.0607], ["Si", "4a", 0.2543, 0.2902, 0.3145], ["Si", "4a", 0.3543, 0.4985, 0.1239], ["Si", "4a", 0.3611, 0.2081, 0.8664], ["N", "4a", 0.128, 0.0113, 0.4944], ["N", "4a", 0.1295, 0.3438, 0.2693], ["N", "4a", 0.2929, 0.0156, 0.4119], ["N", "4a", 0.2943, 0.2588, 0.1669], ["N", "4a", 0.3028, 0.2469, 0.6736], ["N", "4a", 0.333, 0.4873, 0.9327], ["N", "4a", 0.4798, 0.4966, 0.7166], ["N", "4a", 0.4857, 0.1391, 0.9296]], "relaxed_in": "r²SCAN", "starting_structure": "a guess, made by putting other elements into another crystal's structure, and relaxing or resizing it with learned potentials"}, "values": {"r²SCAN_gap_without_the_coupling_eV": 0.35, "r²SCAN_gap_with_the_coupling_eV": 0.09, "valence_top_at": "near k = (0, 0.33, 0)", "conduction_bottom_at": "near k = (0.02, 0.02, −0.02)", "valence_spin_splitting_meV": 21, "conduction_spin_splitting_meV": 6, "conduction_spin_splitting_coefficient_α_eV_Å": 0.12}, "ground_state": {"method": "r²SCAN", "program": "dft", "energy_above_hull_meV_per_atom": 1, "magnetic_order": "none"}, "notes_on_the_results": {"notes": ["r²SCAN's gap with the coupling, 0.09 eV, is well under HSE06's, 2.16, which can make the spin splittings many times too large.", "Without the coupling, neither edge is a threefold level that lies clear of the other bands, so no split-off energy is given.", "Spins at the valence edge: the next level's spin isn't opposed to the edge's. The edge and the nearest level with an opposed spin lie 21 meV apart, with their spins along [1 0 −1]. The edge is a valley away from the k-points at which time reversal makes them meet, so it has no linear coefficient.", "Spins at the conduction edge: the band's two branches lie 5.7 meV apart. The edge lies 0.027 Å⁻¹ from Γ, where time reversal makes them meet, and under 1 meV lower than the band there. Near Γ they part by 2αk, with a linear coefficient α of 0.12 eV Å along [0 1 0], 0.09 roughly along [1 0 3], and next to nothing at right angles to both. The spins circle round the point at right angles to k, in Rashba's pattern. Their component along any one axis makes up at most 66% of their squared length, with each direction of k weighted by its splitting squared. But the spin–orbit field that splits the branches keeps less to one axis than the spins do, since they follow it more fully along some axes than along others. The field's share, which is the largest α² over the sum of α² along α's three principal axes, is 60%, and counts as the overall share. Rashba's pattern makes up 95% of the spins' squared length, with the same weights.", "The remaining notes are on the crystal's structure and ground state.", "Learned potentials relaxed some other structures of this formula and put them higher, and DFT didn't calculate them, so one may still be lower."]}, "run_times": {"this_property": ["r²SCAN+SOC single point with band energies (30 atoms, 50 k-points, with a search for the band edges over many further k-points): 5.5 min on 16 vCPUs (Intel Xeon)."]}}